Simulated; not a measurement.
{"subject": "Segregation of F to the coincidence interface of W(001) with TiN(001)", "series": ["Guests at the coincidence interface of W(001) with TiN(001), in which the guest changes", "F at the interfaces of W (bcc), in which the other material or the faces that meet changes"], "method": "Plane-wave PAW r²SCAN, at a cutoff of 570 eV, with no spin–orbit coupling, zero-point energy or entropy. The periodic cell has 143 sites and one guest for every 0.80 nm² of the interface, 9.0 Å from its images. Its size is fixed, and its second interface, whose atoms are held, is 14.6 Å away across the W. The learned potential PET-MAD proposed forms at the interface from 78 starts. r²SCAN relaxed 11 of those forms, mostly the likeliest to be lowest. The perfect crystal, in a cell of 128 sites, was searched likewise. The starts had the guest both on sites and in holes, and an atom that it replaces goes to the perfect crystal. The interface has more symmetry than the whole cell, so some of the forms that were relaxed may be near copies. Only the lowest of any that match is listed. A guest beside a vacancy wasn't tried, and a large one may lie lower there. Nor was it tried on the sites of the TiN or inside that, where it may lie lower. Relaxations ran to 0.015 eV/Å, looser than the program's default, on 5 k-points with a Gaussian smearing of 0.25 eV. Each energy is a single point on 30 k-points, at a smearing of 0.15 eV, with a search for lower electronic states, extrapolated to no smearing. In those the program solves a few k-points and interpolates to the rest, which isn't its default, and the search's trials take a coarser mesh. The other cells' meshes are about as dense. The other methods are such single points on r²SCAN's lowest structures, scaled to their own volume of W: PBEsol (510 eV, lengths × 0.9952) and RPBE (510 eV, lengths × 1.0091). Neighbours are an element's atoms up to 1.25 times as far as its nearest. A segregation energy is a form's energy less that of the guest's lowest form in the perfect crystal, so a negative one means that the interface binds it. Whether the guest would dissolve or precipitate isn't tested.", "known_errors": "In our tests on 6 cases at interfaces, twice the area moved the lowest segregation energy by 0.04 eV on average (8% of the mean size, and at most 0.11 eV), and the change in the work of separation by 0.07 eV on average (8% of the mean size, and at most 0.18 eV). Harder searches on other potentials found a form over 0.05 eV lower, in the bulk or at the interface, in none of 20 random cases, and on the faces in 4 of 20. None of those tests had a compound wire or SiO2. ", "lab_check": "Too few measurements could be compared to pass or fail our segregation energies at interfaces. Against the only one, a loosely measured enthalpy at Al's interface with Al₂O₃, r²SCAN bound the guest too weakly, by 57% of the measured size.", "clean_interface": {"method": "r²SCAN", "surface_cells_of_wire_and_partner": [8, 9], "angle_between_their_shortest_lattice_vectors_deg": 45.0, "wire_strain_percent": 0, "partner_principal_strains_percent": [-0.2, -0.2], "wire_thickness_A": 14.6, "partner_thickness_A": 8.7, "wire_atoms_in_a_full_layer": 8, "wire_atoms_added_at_the_interface": -1, "wires_outer_layers": [{"atoms": 7, "spacing_from_the_partners_first_layer_A": 2.14}], "pairs_across_the_interface": {"W-N": {"shortest_A": 2.17, "within_2.8_A": {"pairs_per_nm2": 8.7, "mean_A": 2.23}}, "W-Ti": {"shortest_A": 2.57, "within_3.86_A": {"pairs_per_nm2": 39.8, "mean_A": 3.21}}}, "work_of_separation_J_m2": 2.54, "parted_face": "The faces keep the interface's own arrangement or number of atoms, so they aren't both perfect.", "work_of_adhesion_against_a_perfect_face_J_m2": 2.47, "work_of_parting_one_layer_within_the_wire_J_m2": 5.62, "found_by": "learned potentials' searches over translations and the number of the wire's atoms, with the lowest forms relaxed in r²SCAN. The orientation and termination were chosen, and the interface was kept sharp."}, "in_the_perfect_crystal": [{"form": "in place of W", "r²SCAN": {"site_without_the_guest": {"neighbours": "14 W at a mean 2.92 Å", "Voronoi_volume_A3": 15.9}, "guest_off_that_site_A": 1.06, "guest_to_neighbours_A": {"W": [2.19, 2.34, 2.34, 2.34, 2.34]}, "guest_Voronoi_volume_A3": 14.9, "largest_move_of_the_host_A": 0.08, "guest_Bader_charge_e": -0.79}}, {"form": "interstitial", "r²SCAN": {"nearest_site_of_the_clean_cell_A": 1.77, "guest_to_neighbours_A": {"W": [2.01, 2.01, 2.02, 2.02]}, "guest_Voronoi_volume_A3": 10.8, "largest_move_of_the_host_A": 0.25, "guest_Bader_charge_e": -0.84, "above_the_lowest_eV": 0.59}}], "at_the_interface": [{"form": "interstitial, 1.0 Å from the plane", "r²SCAN": {"nearest_site_of_the_clean_cell_A": 2.02, "guest_to_neighbours_A": {"Ti": [2.11], "W": [2.26, 2.39, 2.39], "N": [2.54, 2.93, 2.93]}, "guest_Voronoi_volume_A3": 15.0, "largest_move_of_the_host_A": 0.11, "guest_Bader_charge_e": -0.81, "segregation_energy_eV": -5.17}}, {"form": "in place of W, 1.3 Å from the plane", "r²SCAN": {"site_without_the_guest": {"neighbours": "1 N at a mean 2.17 Å, 7 W at a mean 2.87 Å and 3 Ti at a mean 2.94 Å", "Voronoi_volume_A3": 16.2}, "guest_off_that_site_A": 1.23, "guest_to_neighbours_A": {"W": [2.07, 2.07], "N": [2.41]}, "guest_Voronoi_volume_A3": 17.7, "largest_move_of_the_host_A": 0.27, "guest_Bader_charge_e": -0.78, "segregation_energy_eV": -5.13}}, {"form": "in place of W, 1.2 Å from the plane", "r²SCAN": {"site_without_the_guest": {"neighbours": "1 N at a mean 2.18 Å, 7 W at a mean 2.90 Å and 2 Ti at a mean 2.78 Å", "Voronoi_volume_A3": 16.4}, "guest_off_that_site_A": 1.34, "guest_to_neighbours_A": {"W": [2.08, 2.08], "N": [2.43], "Ti": [2.81, 3.05, 3.26, 3.32]}, "guest_Voronoi_volume_A3": 17.7, "largest_move_of_the_host_A": 0.32, "guest_Bader_charge_e": -0.79, "segregation_energy_eV": -4.88}}, {"form": "in place of W, 0.8 Å from the plane (the tightest site)", "r²SCAN": {"site_without_the_guest": {"neighbours": "2 N at a mean 2.64 Å, 8 W at a mean 2.93 Å and 2 Ti at a mean 2.65 Å", "Voronoi_volume_A3": 15.7}, "guest_off_that_site_A": 1.23, "guest_to_neighbours_A": {"Ti": [2.02], "W": [2.17, 2.3], "N": [2.64, 2.68, 3.0, 3.05]}, "guest_Voronoi_volume_A3": 15.5, "largest_move_of_the_host_A": 0.22, "guest_Bader_charge_e": -0.8, "segregation_energy_eV": -4.44}}, {"form": "off its site, 1.0 Å from the plane, with one W site (the roomiest) left empty 2.1 Å away", "r²SCAN": {"site_without_the_guest": {"neighbours": "12 W at a mean 2.91 Å", "Voronoi_volume_A3": 17.5}, "guest_off_that_site_A": 2.1, "guest_to_neighbours_A": {"Ti": [2.18], "W": [2.2, 2.25, 2.58], "N": [2.58, 2.61]}, "guest_Voronoi_volume_A3": 15.4, "largest_move_of_the_host_A": 0.75, "guest_Bader_charge_e": -0.82, "segregation_energy_eV": -2.73}}], "lowest_form": {"segregation_energy_eV": {"r²SCAN": -5.17, "PBEsol": -4.89}, "agreement": "The methods agree on the sign. In r²SCAN and PBEsol the interface binds the guest. They span 0.28 eV, or 5% of the largest."}, "cohesion": {"method": "The cell is parted between its two materials by 13 Å of vacuum, with a dipole correction, and relaxed. The change in the work of separation is the guest's energy on the faces less that in its lowest form at the interface (Rice and Wang's measure), so a positive one strengthens it and a negative one embrittles it. This is ideal brittle parting, with no plasticity, and it matters only as far as the guest gathers there. r²SCAN relaxed 8 of the potential's forms on the faces. Places that would also send a loosely bound W atom of the face to the perfect crystal aren't counted. The two materials stay joined at the cell's second interface.", "lab_check": "This sort missed its lab check, of the sign of a guest's effect on adhesion. With the guest in the lowest form that counted on either face, r²SCAN (in some cases r²SCAN+rVV10) had the right sign in 12 of 13 cases where it lowers a measured adhesion, and in 6 of 11 where it raises one (3 of 11 before we found values on oxides' faces unsound, and stopped counting them). With the guest kept on the wire's face those were 9 of 13 and 9 of 11. Most of the measurements are loose, and a bare face can be far more reactive than a real one.", "with_the_guest_on_the_face_of_the_wire": {"form": "added, 1.9 Å beyond the outermost plane of the face of W", "r²SCAN": {"guest_to_neighbours_A": {"W": [1.89]}, "largest_move_of_the_host_A": 0.34, "guest_Bader_charge_e": -0.69, "change_in_work_function_eV": 0.38, "segregation_energy_eV": -7.21}, "change_in_work_of_separation_eV_per_guest": {"r²SCAN": -2.04, "PBEsol": -1.99}, "at_this_coverage": {"r²SCAN": {"J_m2": -0.41, "percent_of_the_clean_work": -16.0}}, "agreement": "The methods agree on the sign. In r²SCAN and PBEsol it lowers the work of separation of the interface. They span 0.05 eV, or 2% of the largest."}, "with_the_guest_on_the_face_of_the_other_material": {"form": "added, 2.0 Å beyond the outermost plane of the face of TiN", "r²SCAN": {"guest_to_neighbours_A": {"Ti": [1.82]}, "largest_move_of_the_host_A": 0.33, "guest_Bader_charge_e": -0.7, "change_in_work_function_eV": 0.83, "segregation_energy_eV": -6.79}, "change_in_work_of_separation_eV_per_guest": {"r²SCAN": -1.62, "PBEsol": -1.49}, "at_this_coverage": {"r²SCAN": {"J_m2": -0.32, "percent_of_the_clean_work": -12.7}}, "agreement": "The methods agree on the sign. In r²SCAN and PBEsol it lowers the work of this parting, which isn't the easiest. They span 0.13 eV, or 8% of the largest."}}, "structure": {"about": "The lowest form at the interface, relaxed in r²SCAN, in Å, from the guest outwards. The interface is normal to z.", "cell": [[6.338, 6.338, 0.0], [-6.338, 6.338, 0.0], [-0.325, -0.159, 23.253]], "atoms": "F 0.00 0.00 0.00; Ti -0.64 0.00 2.01; W 2.26 0.00 -0.11; W 0.68 -1.61 -1.63; W 0.68 1.61 -1.63; N 1.57 0.00 1.99; N -0.63 -2.15 1.88; N -0.63 2.15 1.88; W -0.97 3.03 -0.12; W -0.97 -3.04 -0.12; Ti 1.45 -2.05 2.07; Ti 1.46 2.04 2.07; N -2.77 0.00 1.85; W -0.87 0.00 -3.24; W -2.44 -1.58 -1.69; W -2.44 1.58 -1.70; W -3.71 0.00 -0.14; Ti -2.69 -2.07 2.01; Ti -2.69 2.07 2.01; W 2.29 0.00 -3.22; W 2.25 -3.31 -0.09; W 2.25 3.31 -0.09; N -0.61 0.00 4.07; Ti 3.69 0.00 2.16; Ti 1.53 0.00 4.18; W 3.86 -1.59 -1.58; W 3.86 1.59 -1.58; W -0.86 3.17 -3.23; W -0.86 -3.17 -3.23; Ti -0.61 -2.12 4.09; Ti -0.61 2.12 4.10; N 3.66 2.07 2.17; N 3.66 -2.08 2.17; Ti -0.54 4.29 2.13; Ti -0.54 -4.29 2.13; N 1.56 4.15 2.01; N 1.56 -4.15 2.01; Ti -2.73 0.00 4.07; N 1.51 2.11 4.17; N 1.51 -2.11 4.18; W 2.29 3.17 -3.21; W 2.29 -3.17 -3.21; W 0.70 -4.78 -1.59; W 0.70 4.78 -1.59; W 0.73 -1.59 -4.80; W 0.73 1.59 -4.81; W -4.03 0.00 -3.24; Ti -4.90 0.00 2.13; N -2.71 -2.10 4.12; N -2.71 2.10 4.13; W 5.48 0.00 -0.12; N 3.63 0.00 4.23; W -2.45 -1.59 -4.83; W -2.45 1.59 -4.83; Ti 3.61 2.15 4.13; Ti 3.61 -2.15 4.14; N -0.60 -4.22 4.19; N -0.60 4.22 4.20; Ti 1.55 4.19 4.12; N 5.74 0.00 2.03; Ti 1.55 -4.19 4.13; Ti -0.62 -0.01 6.18; W 5.46 0.00 -3.23; W 3.88 -1.58 -4.77; W 3.88 1.58 -4.77; N -4.82 0.00 4.16; W -0.85 0.00 -6.38; N 1.51 0.00 6.27; N -0.60 2.11 6.24; N -0.59 -2.11 6.25; W 2.31 0.00 -6.38; N -2.72 0.00 6.22; W 0.72 4.75 -4.79; W 0.72 -4.75 -4.79; Ti 1.54 2.14 6.30; Ti 1.54 -2.11 6.32; Ti 5.73 0.00 4.20; W -0.86 3.17 -6.38; W -0.86 -3.17 -6.38; Ti -2.71 2.16 6.29; Ti -2.71 -2.15 6.30; Ti 3.62 -0.01 6.35; W 2.31 -3.17 -6.37; W 2.31 3.17 -6.38; W -4.02 0.00 -6.39; N 3.62 2.09 6.31; N 3.62 -2.09 6.33; Ti -0.63 -4.19 6.30; Ti -0.64 4.21 6.32; N 1.51 -4.22 6.25; N 1.50 4.22 6.26; Ti -4.81 -0.01 6.25; W 0.73 -1.59 -7.96; W 0.73 1.59 -7.97; W 5.48 0.00 -6.37; Ti 1.42 0.07 8.31; N -0.64 0.00 8.41; W -2.44 1.58 -7.98; W -2.43 -1.58 -7.99; N 5.73 0.00 6.29; Ti -0.57 2.06 8.34; Ti -0.54 -2.07 8.39; Ti -2.72 0.01 8.30; N 1.53 2.18 8.44; N 1.54 -2.17 8.47; N -2.72 -2.07 8.21; N -2.72 2.07 8.25; W 3.90 -1.59 -7.93; W 3.90 1.59 -7.95; W 0.74 -4.75 -7.96; W 0.74 4.75 -7.96; N 3.61 -0.03 8.70; N -0.64 -4.15 8.44; Ti 3.62 2.04 8.47; N -0.64 4.15 8.46; Ti 3.62 -2.08 8.48; Ti 1.46 -4.28 8.34; Ti 1.44 4.26 8.38; W -0.85 0.00 -9.55; N -4.81 0.00 8.43; W 2.31 0.00 -9.51; W -0.83 3.15 -9.53; W -0.84 -3.16 -9.54; Ti 5.80 0.07 8.33; W 2.32 -3.18 -9.53; W 2.32 3.18 -9.54; W -4.00 0.00 -9.55; W -1.10 -0.15 10.57; W 2.24 -0.23 10.69; W 5.51 0.01 -9.51; W 1.99 2.87 10.57; W -1.18 3.20 10.60; W -1.12 -3.46 10.57; W 2.05 -3.14 10.61; W 0.73 -1.58 -11.15; W 0.74 1.58 -11.17; W -4.37 -0.15 10.57; W -2.42 1.59 -11.19; W -2.42 -1.59 -11.20; W 4.95 -0.21 10.71; W 3.92 -1.61 -11.01; W 3.91 1.62 -11.08; W 0.77 4.76 -11.15; W 0.76 -4.76 -11.16"}, "notes_on_the_results": {"doubts": ["In RPBE, at the interface, there's no value. Another form or spin state lies over 0.05 eV below r²SCAN's lowest there, in that method."]}, "run_times": ["relaxations with the learned potential PET-MAD, which propose the guest's sites, 3 runs (128 to 143 atoms): 52 to 352 s each on 16 vCPUs (AMD EPYC, Intel Xeon).", "r²SCAN relaxation, 18 runs (128 to 144 atoms): 159 to 868 s each on 8 vCPUs (AMD EPYC).", "r²SCAN single point, with a search for lower electronic states, in the DFT code, 8 runs (128 to 144 atoms): 39 to 80 s each on one H200.", "r²SCAN single point, with a search for lower electronic states, in the DFT code, 3 runs (128 to 143 atoms): 396 to 897 s each on 16 vCPUs (AMD EPYC).", "PBEsol stresses of the perfect crystal, for its lattice, in the DFT code (1 atoms): 4 s on 16 vCPUs (AMD EPYC).", "PBEsol single point, with a search for lower electronic states, in the DFT code, 5 runs (128 to 144 atoms): 17 to 42 s each on one H200.", "RPBE stresses of the perfect crystal, for its lattice, in the DFT code (1 atoms): 5 s on 16 vCPUs (AMD EPYC).", "RPBE single point, with a search for lower electronic states, in the DFT code, 7 runs (128 to 144 atoms): 18 to 39 s each on one H200.", "r²SCAN relaxation, 2 runs (143 atoms): 26 to 27 s each on one H200.", "r²SCAN relaxation, 10 runs (142 to 144 atoms): 21 to 36 s each on one H100.", "r²SCAN relaxation (142 atoms): 600 s on 16 vCPUs (AMD EPYC).", "r²SCAN single point, with a search for lower electronic states, in the DFT code, 2 runs (144 atoms): 89 to 97 s each on one H100.", "PBEsol single point, with a search for lower electronic states, in the DFT code, 2 runs (144 atoms): 35 to 42 s each on one H100."]}